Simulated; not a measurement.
{"formula": "Mg3MnS4", "space_group": "P2/c", "property": "altermagnetism and spin splitting", "method": {"name": "r²SCAN", "program": "dft", "known_error": "Its classing of a given order agreed with a second analysis for all 137 antiferromagnets in our tests, so it is as sure as the calculated order and structure."}, "notes": ["The remaining notes are on the crystal's structure and ground state.", "r²SCAN can choose the wrong magnetic order, or give one to a crystal that really has none."], "caution": "The crystal's structure or ground state is in some doubt; see the notes after the results.", "structure": {"cell": {"a": 6.371, "b": 7.359, "c": 6.372, "beta": 109.46}, "sites": [["Mg", "2e", 0, 0.1249, 0.25], ["Mg", "2e", 0, 0.6254, 0.25], ["Mg", "2f", 0.5, 0.3746, 0.25], ["Mn", "2f", 0.5, 0.8741, 0.25], ["S", "4g", 0.2502, 0.3751, 0.4999], ["S", "4g", 0.2503, 0.1247, 0.0001]], "relaxed_in": "r²SCAN", "starting_structure": "a calculated one from the Alexandria database"}, "values": {"is_altermagnet": false, "largest_spin_moment_within_a_sphere_μB": 4.38}, "ground_state": {"method": "r²SCAN", "program": "dft", "energy_above_hull_meV_per_atom": 19, "magnetic_order": "antiferromagnetic"}, "notes_on_the_results": {"notes": ["In the calculated order, spins are opposed in all of the Mn–Mn pairs at 3.69 Å. The real crystal's pattern can be another.", "It isn't an altermagnet, since a translation takes one spin's atoms to the other's, which makes the two spins' bands the same at every k-point. None of the orders that were searched is one.", "The remaining notes are on the crystal's structure and ground state.", "Without a U, the gap in r²SCAN of a compound with moments on an open d shell can be several times too narrow."]}}